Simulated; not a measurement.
{"material": "amorphous Al₈₃Lu₁₂Si₅ oxide", "nominal_atomic_percent": {"Al": 32.87, "Lu": 4.75, "O": 60.4, "Si": 1.98}, "how_its_cells_were_made": "The learned potential PET-MAD-S 1.6 cooled 6 melts of about 101 atoms (starting temperature 3100 to 3400 K) at 68 to 76 K/ps, with its pressure corrected to DFT's, to 45% of their starting temperature, and then to 300 K in a few ps. VASP, in r²SCAN+rVV10 without spin, then relaxed each glass's atoms and volume at 0 K. Springs kept the hot anions from pairing. So fast a quench leaves more disorder than a real glass has, and the composition may really crystallise or unmix.", "cell": "Number 3 of 6. One cell's values scatter about the glass's.", "atoms_in_the_cell": {"Al": 33, "Lu": 5, "O": 61, "Si": 2}, "structure": {"method": "A learned potential's quench, last relaxed in r²SCAN+rVV10 by our DFT code.", "cubic_cell_side_angstrom": 10.446, "positions_angstrom": {"Al": [[8.15, 9.24, 5.84], [3.11, 2.37, 7.09], [5.18, 3.17, 9.13], [1.4, 0.64, 9.12], [8.23, 1.95, 6.09], [1.71, 4.68, 2.78], [2.86, 5.33, 8.41], [8.12, 7.06, 3.58], [8.86, 10.18, 2.94], [5.96, 6.69, 1.15], [8.19, 6.72, 9.58], [3.55, 1.7, 3.94], [8.1, 4.71, 6.25], [7.45, 3.21, 3.48], [2.25, 6.49, 0.31], [5.41, 2.99, 5.9], [5.8, 5.96, 5.39], [8.52, 3.77, 9.0], [6.34, 0.79, 1.92], [2.95, 9.38, 5.17], [4.75, 4.43, 2.96], [7.12, 4.0, 0.98], [9.22, 9.03, 8.64], [5.87, 0.19, 4.77], [6.94, 9.72, 9.79], [9.44, 5.28, 1.77], [6.01, 5.79, 8.28], [10.34, 5.94, 7.87], [3.62, 7.07, 2.96], [5.32, 8.62, 7.11], [9.12, 0.95, 0.05], [0.64, 3.71, 10.14], [0.43, 0.42, 6.49]], "Lu": [[0.63, 7.8, 4.02], [1.92, 8.36, 7.92], [1.09, 4.43, 5.72], [3.05, 1.83, 1.19], [4.09, 9.07, 10.4]], "O": [[0.11, 9.37, 2.51], [1.64, 5.83, 4.22], [7.11, 7.3, 2.25], [8.27, 0.25, 9.09], [5.52, 6.87, 6.92], [0.5, 4.49, 1.38], [2.7, 5.95, 1.94], [3.21, 3.54, 2.75], [6.95, 2.46, 1.91], [6.32, 6.64, 9.85], [2.43, 3.93, 7.36], [4.51, 7.63, 1.54], [3.62, 8.69, 6.63], [8.78, 8.67, 4.25], [8.34, 3.33, 4.97], [3.66, 2.72, 5.38], [8.47, 8.35, 7.22], [8.13, 8.43, 9.98], [9.99, 7.27, 8.93], [0.24, 10.43, 0.1], [7.02, 0.08, 3.46], [1.89, 1.28, 3.49], [10.19, 4.45, 8.78], [7.48, 6.15, 4.96], [4.59, 4.83, 8.7], [6.84, 3.56, 9.7], [9.7, 6.55, 2.93], [8.49, 5.34, 0.26], [8.12, 4.45, 2.49], [2.64, 9.87, 9.19], [4.65, 5.99, 3.99], [0.65, 3.56, 3.72], [5.81, 10.2, 0.6], [9.6, 1.29, 3.41], [6.34, 9.28, 5.79], [7.83, 5.55, 8.13], [0.45, 2.02, 5.62], [5.79, 3.58, 4.09], [2.77, 8.31, 3.81], [4.48, 2.26, 10.36], [1.32, 7.93, 0.71], [6.5, 1.58, 5.68], [4.81, 2.4, 7.57], [9.01, 0.36, 6.08], [8.32, 3.1, 7.38], [9.37, 2.67, 10.25], [4.1, 0.21, 4.88], [4.69, 1.27, 2.67], [3.16, 7.12, 9.32], [1.58, 6.25, 7.35], [1.9, 1.16, 7.43], [1.21, 9.45, 5.63], [0.23, 9.95, 8.08], [2.55, 10.14, 1.32], [8.23, 0.22, 1.35], [5.64, 4.94, 1.51], [5.62, 9.21, 8.69], [1.56, 2.18, 10.04], [2.0, 4.96, 9.92], [9.76, 5.41, 6.28], [6.16, 4.53, 6.43]], "Si": [[0.49, 1.97, 3.97], [1.07, 9.46, 1.18]]}}, "density": {"method": "The volume that VASP's r²SCAN+rVV10 gave after the learned potential's quench.", "known_error": "It was 4% from the measured density (root mean square) in 45 oxide glasses and dense films.", "g_per_cm3": 4.08}, "thermal_conductivity": {"method": "Calculated by the harmonic theory of Allen and Feldman, in r²SCAN+rVV10 without spin, by our plane-wave PAW DFT code. That relaxed the cell's atoms again at its volume, to 0.003 eV/Å, and found its force constants by perturbation theory, at 500 eV and Γ. They were interpolated to 4×4×4 wavevectors, with the long-ranged forces of the Born charges. A mode's diffusivity sums its couplings to the others by the heat flux, and we gave that sum's delta function a Gaussian's standard deviation of 1.4 meV, which is four spacings of the lower half of the modes. The modes have Bose–Einstein statistics, and the structure is frozen at every temperature. Anharmonicity, the long free paths of sound waves, any electrons' heat and a film's interfaces are left out.", "known_error": "It usually reads low, and it failed its check on films. For about 55 bulk oxide glasses at room temperature, it gave a median 0.8 of the measured value, and 0.65 to 1.1 for eight in ten. About a quarter of those were measured as diffusivities, which we multiplied by our own heat capacities. For 19 oxide and nitride films the median was 0.8 too, but that range was 0.5 to 1.6, and it predicted the changes between one laboratory's films no better than assuming none. In–Zn and In–Ga–Zn oxides read 0.45 to 0.75, and no oxide of Hf or Zr could be checked. Other temperatures are nearly unchecked, and the cold values can be much lower still, as Si₃N₄'s was at 100 K.", "at_300_k_w_per_m_k": 1.22, "along_x_y_and_z_at_300_k_w_per_m_k": [1.19, 1.17, 1.29], "by_temperature_w_per_m_k": {"100 K": 0.467, "150 K": 0.735, "200 K": 0.945, "250 K": 1.1, "300 K": 1.22, "400 K": 1.36, "500 K": 1.45, "600 K": 1.5}}, "dielectric_response": {"method": "Perturbation theory in r²SCAN+rVV10 by our DFT code, on a shifted 2×2×2 mesh, with the ions' part from the harmonic modes at Γ. One soft mode can dominate that part in a cell.", "known_error": "These weren't themselves checked against measurements. In 356 oxide cells both constants were a median 2% above those of a method in VASP, whose static constant erred by about 25% against measured oxides. That one was 1.6 to 1.8 times too high for five of nine films with much La or Zr, and only 0.4 to 0.6 of the four highest measured constants, those of Nb₂O₅, SrTa₂O₆, LaLuO₃ and a bismuth borate.", "electronic_dielectric_constant": 2.92, "static_dielectric_constant": 9.58, "mean_born_charges_e": {"Al": 2.77, "Lu": 3.47, "O": -1.89, "Si": 3.14}}, "run_times": ["r²SCAN+rVV10 relaxation, perturbation theory with a field and Allen–Feldman sums in our DFT code (101 atoms): 398 s on 16 vCPUs (AMD EPYC)."]}